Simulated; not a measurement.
{"material": "amorphous MgO on SiGe₃", "family": "amorphous insulators on silicon, germanium and other cubic channels", "design": {"channel": "SiGe3", "host": "Mg", "guest": null, "share": 0.4, "nitrogen": 0}, "what": "one periodic stack of amorphous MgO and SiGe₃(001), with two interfaces", "formula": "Mg78Ge64O94Si24", "method": "A stack is periodic, with two abrupt interfaces on SiGe₃(001), and has no native oxide, interlayer, hydrogen or fixed charge. The insulator has just enough extra anions to take the electrons of the faces' cut bonds. The channel is an unstrained, ordered cell of eight atoms, and not a random alloy. The insulator was melted and quenched between the faces by the learned potential PET-MAD, with every mass set to 25 u, under restraints that keep the channel whole, its back bonds free of anions, the anions apart and the film unpolarised. Then r²SCAN relaxed it for up to about eight steps at one k-point, with the channel's inner planes held, and lined up the two sides by the potentials at their atoms. The insulator's edges are medians over 6 cells of the glass alone, which PET-MAD quenched and r²SCAN relaxed. They are from PBE0 with 1/ε∞ of exact exchange, in one snapshot of PET-MAD's zero-point and 300 K vibrations. The channel's edges are HSE06's at r²SCAN's lattice, with the valence edge raised as spin–orbit coupling raises r²SCAN's. The code is our DFT code, but for the channel's lattice and spin–orbit shift and the glass's ε∞, which are VASP's.", "check_against_measurements": {"summary": "This method failed its check, against internal photoemission from one group on 12 channels and photoemission from seven groups on silicon. Between channels, a change in the insulator's conduction edge over the channel's valence edge was 0.68 eV off (root mean square), where 0.5 was allowed and predicting no change gives 0.70. A change of insulator was 0.69 eV off for electrons, against 0.64, and 0.87 for holes, against 0.92. Without silica, both were about twice as far off as predicting no change. Against internal photoemission, the conduction edges of insulators other than silica lay 0.5 eV too low on silicon, on average, and 0.5 eV too high on germanium. Barriers for holes were 0.7 eV too high on average, and Al₂O₃'s and HfO₂'s on silicon 0.9 to 2.3 eV too high. Nine of the alloy channels weren't compared, SiGe among them. The channel's gap, which the barrier for electrons subtracts, is unchecked, as are the density, the permittivity and the bonds.", "properties": {}}, "caveats": ["The potential feels no long-range field, and it sets where the ions near the interface end up, and so the interface's dipole. Melting eight pairs again in r²SCAN moved their mean barriers by up to 0.7 eV, and the standard errors leave that out.", "A stack has a gap if r²SCAN gives it over 0.3 eV at its one k-point. The others are averaged in, and the mean is unsound if they are the majority.", "By our own rule, a cell is partly crystallised if its cations' strongest Bragg peak is over half a perfect crystal's. Glassy ones have 0.15 to 0.4 of it, and some lie between.", "The hybrid's gaps of these glasses can miss those of real films by about 2 eV either way. Silica's is 9.9 eV against a measured 8.9 (Afanas'ev and Stesmans, 2000)."], "this_stack": {"electron_barrier_ev": 1.801, "hole_barrier_ev": 3.042, "r2scan_gap_at_one_k_point_ev": 0.969}, "mean_of_all_stacks": {"electron_barrier_ev": 1.862, "hole_barrier_ev": 2.981, "percent_with_a_gap": 100.0}, "partly_crystallised": false, "strongest_bragg_peak_of_the_cations": 0.39, "mean_atom_of_the_channel_faces": {"bonds_to_insulator_anions": 2.125, "bonds_to_insulator_cations": 0.188, "bonds_along_the_face": 0.0, "share_with_under_four_bonds": 0.0}, "largest_force_left_ev_angstrom": 0.112, "quench_ps": 14.4, "structure_from_learned_potential": {"lattice_angstrom": [[11.229, 0.0, 0.0], [0.0, 11.229, 0.0], [0.0, 0.0, 32.439]], "sites_fractional": [["Ge", 0.9867, 0.9754, 0.4285], ["Ge", 0.2656, 0.2617, 0.4428], ["Ge", 0.0449, 0.5261, 0.4329], ["Ge", 0.2564, 0.7438, 0.4311], ["Ge", 0.5386, 0.0314, 0.4312], ["Ge", 0.7521, 0.2446, 0.4212], ["Ge", 0.4773, 0.4852, 0.4353], ["Ge", 0.7687, 0.7786, 0.4421], ["Ge", 0.3724, 0.1263, 0.3906], ["Ge", 0.3794, 0.6217, 0.3865], ["Ge", 0.8805, 0.1149, 0.3832], ["Ge", 0.8818, 0.6329, 0.3954], ["Si", 0.1409, 0.3763, 0.3905], ["Si", 0.1318, 0.8715, 0.388], ["Si", 0.6299, 0.3922, 0.3892], ["Si", 0.6402, 0.8793, 0.3914], ["Si", 0.2519, 0.0001, 0.3471], ["Si", 0.2507, 0.4994, 0.3454], ["Si", 0.7493, 0.9965, 0.3443], ["Si", 0.7564, 0.5104, 0.3485], ["Ge", 0.0086, 0.256, 0.3473], ["Ge", 0.0015, 0.7511, 0.3469], ["Ge", 0.5029, 0.2561, 0.3478], ["Ge", 0.5087, 0.7559, 0.348], ["Ge", 0.1264, 0.1236, 0.3029], ["Ge", 0.3736, 0.3764, 0.3029], ["Ge", 0.1264, 0.6236, 0.3029], ["Ge", 0.3736, 0.8764, 0.3029], ["Ge", 0.6264, 0.1236, 0.3029], ["Ge", 0.8736, 0.3764, 0.3029], ["Ge", 0.6264, 0.6236, 0.3029], ["Ge", 0.8736, 0.8764, 0.3029], ["Ge", 0.0014, 0.9986, 0.2587], ["Ge", 0.2486, 0.2514, 0.2587], ["Ge", 0.0014, 0.4986, 0.2587], ["Ge", 0.2486, 0.7514, 0.2587], ["Ge", 0.5014, 0.9986, 0.2587], ["Ge", 0.7486, 0.2514, 0.2587], ["Ge", 0.5014, 0.4986, 0.2587], ["Ge", 0.7486, 0.7514, 0.2587], ["Ge", 0.3736, 0.1236, 0.2154], ["Ge", 0.3736, 0.6236, 0.2154], ["Ge", 0.8736, 0.1236, 0.2154], ["Ge", 0.8736, 0.6236, 0.2154], ["Si", 0.1264, 0.3764, 0.2154], ["Si", 0.1264, 0.8764, 0.2154], ["Si", 0.6264, 0.3764, 0.2154], ["Si", 0.6264, 0.8764, 0.2154], ["Si", 0.2486, 0.9986, 0.1731], ["Si", 0.2486, 0.4986, 0.1731], ["Si", 0.7486, 0.9986, 0.1731], ["Si", 0.7486, 0.4986, 0.1731], ["Ge", 0.0014, 0.2514, 0.1731], ["Ge", 0.0014, 0.7514, 0.1731], ["Ge", 0.5014, 0.2514, 0.1731], ["Ge", 0.5014, 0.7514, 0.1731], ["Ge", 0.1264, 0.1236, 0.1298], ["Ge", 0.3736, 0.3764, 0.1298], ["Ge", 0.1264, 0.6236, 0.1298], ["Ge", 0.3736, 0.8764, 0.1298], ["Ge", 0.6264, 0.1236, 0.1298], ["Ge", 0.8736, 0.3764, 0.1298], ["Ge", 0.6264, 0.6236, 0.1298], ["Ge", 0.8736, 0.8764, 0.1298], ["Ge", 0.0017, 0.0013, 0.0826], ["Ge", 0.2401, 0.2565, 0.0867], ["Ge", 0.9932, 0.5075, 0.0877], ["Ge", 0.2519, 0.7501, 0.0868], ["Ge", 0.4977, 0.0079, 0.0832], ["Ge", 0.7389, 0.2621, 0.0832], ["Ge", 0.5041, 0.5065, 0.0832], ["Ge", 0.7524, 0.7493, 0.0833], ["Ge", 0.358, 0.1396, 0.0405], ["Ge", 0.38, 0.6387, 0.04], ["Ge", 0.874, 0.1429, 0.0415], ["Ge", 0.8626, 0.6042, 0.0383], ["Si", 0.1214, 0.3912, 0.0468], ["Si", 0.1352, 0.8674, 0.042], ["Si", 0.6266, 0.3994, 0.0344], ["Si", 0.6338, 0.8856, 0.0419], ["Si", 0.2582, 0.9888, 0.0002], ["Si", 0.2461, 0.508, 0.0059], ["Si", 0.7597, 0.0104, 0.001], ["Si", 0.7485, 0.4854, 0.9745], ["Ge", 0.9807, 0.2998, 0.9991], ["Ge", 0.0392, 0.7008, 0.002], ["Ge", 0.4463, 0.3065, 0.9979], ["Ge", 0.4856, 0.7965, 0.9952], ["Mg", 0.2951, 0.987, 0.691], ["O", 0.8032, 0.2024, 0.9077], ["O", 0.1571, 0.2957, 0.4843], ["Mg", 0.2582, 0.4637, 0.6907], ["Mg", 0.3839, 0.0192, 0.8585], ["O", 0.4703, 0.9966, 0.7069], ["O", 0.1993, 0.8319, 0.7045], ["Mg", 0.6693, 0.2446, 0.9441], ["Mg", 0.2136, 0.3527, 0.5388], ["Mg", 0.4853, 0.2125, 0.4872], ["Mg", 0.7299, 0.7181, 0.553], ["O", 0.3692, 0.1431, 0.8146], ["Mg", 0.8114, 0.7794, 0.9474], ["O", 0.9821, 0.2878, 0.7596], ["Mg", 0.3352, 0.0791, 0.5918], ["O", 0.9762, 0.3595, 0.6497], ["O", 0.8751, 0.8918, 0.4585], ["Mg", 0.5167, 0.468, 0.5456], ["O", 0.0236, 0.1622, 0.5391], ["Mg", 0.5954, 0.2343, 0.5877], ["Mg", 0.4781, 0.5718, 0.7395], ["O", 0.8755, 0.6322, 0.567], ["Mg", 0.2455, 0.2432, 0.848], ["Mg", 0.7515, 0.5389, 0.8265], ["O", 0.6877, 0.2676, 0.6945], ["Mg", 0.0927, 0.0563, 0.5825], ["Mg", 0.4068, 0.0819, 0.7591], ["O", 0.3007, 0.57, 0.7326], ["O", 0.3656, 0.6026, 0.8203], ["Mg", 0.1183, 0.3486, 0.616], ["O", 0.9555, 0.1115, 0.7013], ["Mg", 0.3752, 0.9407, 0.5083], ["Mg", 0.6254, 0.3708, 0.739], ["O", 0.1565, 0.5978, 0.9798], ["Mg", 0.0926, 0.8951, 0.8476], ["Mg", 0.9464, 0.5286, 0.6601], ["Mg", 0.2024, 0.7943, 0.6453], ["Mg", 0.8234, 0.0285, 0.9143], ["O", 0.2409, 0.9955, 0.5458], ["Mg", 0.2058, 0.6621, 0.836], ["O", 0.4468, 0.8528, 0.8562], ["O", 0.9918, 0.7539, 0.9509], ["Mg", 0.1348, 0.1443, 0.9183], ["O", 0.472, 0.4131, 0.7696], ["Mg", 0.0125, 0.7471, 0.6969], ["Mg", 0.8578, 0.3354, 0.7945], ["O", 0.8539, 0.3582, 0.5415], ["Mg", 0.5427, 0.8323, 0.7088], ["Mg", 0.4662, 0.7422, 0.5917], ["O", 0.66, 0.4205, 0.9418], ["O", 0.2539, 0.2413, 0.5875], ["O", 0.5147, 0.0712, 0.5911], ["Mg", 0.8445, 0.97, 0.6068], ["O", 0.235, 0.0719, 0.7388], ["O", 0.7557, 0.8682, 0.8999], ["O", 0.0439, 0.2566, 0.9528], ["O", 0.7396, 0.6232, 0.9566], ["Mg", 0.0117, 0.2762, 0.6996], ["O", 0.6177, 0.6187, 0.8555], ["Mg", 0.0039, 0.5636, 0.5337], ["Mg", 0.1652, 0.1178, 0.5051], ["Mg", 0.8032, 0.7886, 0.8478], ["O", 0.4899, 0.2302, 0.9517], ["Mg", 0.9934, 0.7103, 0.7916], ["Mg", 0.4482, 0.2354, 0.8914], ["O", 0.4731, 0.5629, 0.483], ["O", 0.0422, 0.0385, 0.8015], ["O", 0.577, 0.6292, 0.5591], ["Mg", 0.0657, 0.6876, 0.9002], ["O", 0.7513, 0.2829, 0.6111], ["O", 0.0013, 0.0167, 0.8946], ["Mg", 0.7744, 0.8392, 0.7667], ["O", 0.8375, 0.2706, 0.4648], ["O", 0.2053, 0.9987, 0.6363], ["Mg", 0.9251, 0.0128, 0.5181], ["Mg", 0.589, 0.6159, 0.9187], ["O", 0.7769, 0.5391, 0.6408], ["O", 0.2902, 0.1267, 0.8931], ["O", 0.5214, 0.0154, 0.4859], ["Mg", 0.7369, 0.2562, 0.5137], ["O", 0.0875, 0.4411, 0.5667], ["O", 0.7462, 0.4483, 0.7738], ["O", 0.8762, 0.4072, 0.97], ["O", 0.3477, 0.3674, 0.8728], ["O", 0.3352, 0.4769, 0.549], ["O", 0.1635, 0.0233, 0.9649], ["O", 0.0874, 0.5616, 0.7993], ["O", 0.6227, 0.1688, 0.444], ["Mg", 0.2812, 0.6045, 0.5067], ["Mg", 0.8847, 0.2156, 0.5756], ["O", 0.5245, 0.7813, 0.9426], ["Mg", 0.7824, 0.5937, 0.7395], ["Mg", 0.973, 0.1298, 0.8463], ["Mg", 0.0619, 0.4616, 0.7515], ["O", 0.9749, 0.763, 0.8531], ["Mg", 0.823, 0.924, 0.6957], ["O", 0.0676, 0.6674, 0.64], ["Mg", 0.4713, 0.4919, 0.857], ["Mg", 0.1169, 0.9336, 0.7584], ["O", 0.4, 0.3516, 0.4535], ["O", 0.8158, 0.1728, 0.8159], ["O", 0.3863, 0.9329, 0.9807], ["Mg", 0.3618, 0.3805, 0.6029], ["Mg", 0.736, 0.2783, 0.8595], ["O", 0.6684, 0.0774, 0.9693], ["Mg", 0.0386, 0.0177, 0.6613], ["O", 0.1973, 0.3453, 0.8018], ["O", 0.0514, 0.0289, 0.4732], ["Mg", 0.3071, 0.4703, 0.7853], ["O", 0.7606, 0.011, 0.7447], ["O", 0.9564, 0.5808, 0.7181], ["O", 0.6976, 0.7489, 0.4894], ["O", 0.9384, 0.8691, 0.6529], ["O", 0.4691, 0.7453, 0.7552], ["Mg", 0.6312, 0.1042, 0.7106], ["O", 0.0039, 0.902, 0.5667], ["O", 0.8599, 0.9437, 0.9713], ["O", 0.7175, 0.8739, 0.5821], ["O", 0.9562, 0.8437, 0.7448], ["Mg", 0.2849, 0.7359, 0.7513], ["Mg", 0.1969, 0.5839, 0.5916], ["O", 0.9862, 0.488, 0.4802], ["O", 0.3266, 0.7842, 0.479], ["O", 0.1746, 0.6151, 0.4516], ["O", 0.2458, 0.4633, 0.634], ["O", 0.4861, 0.8502, 0.543], ["Mg", 0.4898, 0.2719, 0.805], ["O", 0.5682, 0.1635, 0.7661], ["Mg", 0.5001, 0.0485, 0.9484], ["Mg", 0.1633, 0.2231, 0.7613], ["Mg", 0.1765, 0.8283, 0.5539], ["O", 0.725, 0.0257, 0.6572], ["O", 0.6122, 0.5281, 0.7034], ["O", 0.4185, 0.588, 0.9081], ["O", 0.6904, 0.9002, 0.8184], ["Mg", 0.6041, 0.9118, 0.8729], ["Mg", 0.9776, 0.3198, 0.5001], ["Mg", 0.9375, 0.3244, 0.9082], ["Mg", 0.6196, 0.979, 0.5422], ["O", 0.7734, 0.0934, 0.5403], ["O", 0.2893, 0.7449, 0.5981], ["Mg", 0.8184, 0.4622, 0.5873], ["Mg", 0.0331, 0.9258, 0.9453], ["O", 0.172, 0.8014, 0.7952], ["O", 0.0687, 0.2607, 0.8701], ["O", 0.8634, 0.4084, 0.8521], ["Mg", 0.53, 0.7168, 0.506], ["Mg", 0.2838, 0.4795, 0.9122], ["Mg", 0.6011, 0.943, 0.6255], ["Mg", 0.4948, 0.7265, 0.8174], ["O", 0.1436, 0.6664, 0.5385], ["Mg", 0.8147, 0.1865, 0.6578], ["O", 0.5734, 0.2981, 0.5288], ["Mg", 0.661, 0.3987, 0.6524], ["Mg", 0.6648, 0.6593, 0.6641], ["O", 0.1405, 0.5407, 0.8842], ["O", 0.5275, 0.3848, 0.6097], ["O", 0.3224, 0.1461, 0.4802], ["O", 0.2024, 0.7924, 0.8855], ["Mg", 0.6865, 0.064, 0.796], ["Mg", 0.3717, 0.7566, 0.9004], ["Mg", 0.0802, 0.4298, 0.8418], ["O", 0.7194, 0.7697, 0.7119], ["O", 0.5732, 0.3232, 0.855], ["Mg", 0.9593, 0.7543, 0.6014], ["O", 0.3237, 0.4153, 0.9759], ["O", 0.5353, 0.0655, 0.89], ["O", 0.9527, 0.1068, 0.6176], ["Mg", 0.9131, 0.1036, 0.7607], ["O", 0.1627, 0.3473, 0.7155], ["O", 0.5423, 0.7852, 0.6473], ["O", 0.8117, 0.6834, 0.7949]]}, "structure_after_r2scan": {"lattice_angstrom": [[11.229, 0.0, 0.0], [0.0, 11.229, 0.0], [0.0, 0.0, 32.439]], "sites_fractional": [["Ge", 0.9821, 0.9696, 0.428], ["Ge", 0.2607, 0.2501, 0.4424], ["Ge", 0.0365, 0.5147, 0.4325], ["Ge", 0.2454, 0.7335, 0.4301], ["Ge", 0.5351, 0.022, 0.4307], ["Ge", 0.7481, 0.2361, 0.4218], ["Ge", 0.4691, 0.476, 0.4343], ["Ge", 0.7648, 0.7709, 0.4406], ["Ge", 0.3691, 0.1183, 0.3911], ["Ge", 0.3739, 0.6162, 0.3861], ["Ge", 0.8777, 0.1116, 0.3832], ["Ge", 0.879, 0.6263, 0.3955], ["Si", 0.1378, 0.3702, 0.3907], ["Si", 0.1265, 0.8668, 0.3878], ["Si", 0.6283, 0.3859, 0.3903], ["Si", 0.6376, 0.8737, 0.3907], ["Si", 0.249, 0.9963, 0.3467], ["Si", 0.2457, 0.4951, 0.3449], ["Si", 0.7476, 0.9937, 0.3438], ["Si", 0.7526, 0.506, 0.3484], ["Ge", 0.0063, 0.2532, 0.3467], ["Ge", 0.9973, 0.7467, 0.3464], ["Ge", 0.4997, 0.252, 0.3482], ["Ge", 0.5048, 0.7516, 0.3475], ["Ge", 0.1264, 0.1236, 0.3029], ["Ge", 0.3736, 0.3764, 0.3029], ["Ge", 0.1264, 0.6236, 0.3029], ["Ge", 0.3736, 0.8764, 0.3029], ["Ge", 0.6264, 0.1236, 0.3029], ["Ge", 0.8736, 0.3764, 0.3029], ["Ge", 0.6264, 0.6236, 0.3029], ["Ge", 0.8736, 0.8764, 0.3029], ["Ge", 0.0014, 0.9986, 0.2587], ["Ge", 0.2486, 0.2514, 0.2587], ["Ge", 0.0014, 0.4986, 0.2587], ["Ge", 0.2486, 0.7514, 0.2587], ["Ge", 0.5014, 0.9986, 0.2587], ["Ge", 0.7486, 0.2514, 0.2587], ["Ge", 0.5014, 0.4986, 0.2587], ["Ge", 0.7486, 0.7514, 0.2587], ["Ge", 0.3736, 0.1236, 0.2154], ["Ge", 0.3736, 0.6236, 0.2154], ["Ge", 0.8736, 0.1236, 0.2154], ["Ge", 0.8736, 0.6236, 0.2154], ["Si", 0.1264, 0.3764, 0.2154], ["Si", 0.1264, 0.8764, 0.2154], ["Si", 0.6264, 0.3764, 0.2154], ["Si", 0.6264, 0.8764, 0.2154], ["Si", 0.2486, 0.9986, 0.1731], ["Si", 0.2486, 0.4986, 0.1731], ["Si", 0.7486, 0.9986, 0.1731], ["Si", 0.7486, 0.4986, 0.1731], ["Ge", 0.0014, 0.2514, 0.1731], ["Ge", 0.0014, 0.7514, 0.1731], ["Ge", 0.5014, 0.2514, 0.1731], ["Ge", 0.5014, 0.7514, 0.1731], ["Ge", 0.1264, 0.1236, 0.1298], ["Ge", 0.3736, 0.3764, 0.1298], ["Ge", 0.1264, 0.6236, 0.1298], ["Ge", 0.3736, 0.8764, 0.1298], ["Ge", 0.6264, 0.1236, 0.1298], ["Ge", 0.8736, 0.3764, 0.1298], ["Ge", 0.6264, 0.6236, 0.1298], ["Ge", 0.8736, 0.8764, 0.1298], ["Ge", 0.0013, 0.9992, 0.0832], ["Ge", 0.2405, 0.2537, 0.0871], ["Ge", 0.9931, 0.5062, 0.0879], ["Ge", 0.2519, 0.7478, 0.0873], ["Ge", 0.4961, 0.007, 0.0833], ["Ge", 0.74, 0.2586, 0.0834], ["Ge", 0.5039, 0.5049, 0.0837], ["Ge", 0.752, 0.7479, 0.084], ["Ge", 0.3528, 0.132, 0.0403], ["Ge", 0.3766, 0.6322, 0.0405], ["Ge", 0.8723, 0.1356, 0.0411], ["Ge", 0.8585, 0.6001, 0.0391], ["Si", 0.117, 0.384, 0.0475], ["Si", 0.1305, 0.8616, 0.0428], ["Si", 0.623, 0.3921, 0.0353], ["Si", 0.63, 0.8804, 0.0425], ["Si", 0.2536, 0.9788, 0.001], ["Si", 0.2419, 0.5003, 0.0072], ["Si", 0.7552, 0.0026, 0.0015], ["Si", 0.7409, 0.4729, 0.9761], ["Ge", 0.9783, 0.2912, 0.9989], ["Ge", 0.0337, 0.6929, 0.0034], ["Ge", 0.4407, 0.2974, 0.9981], ["Ge", 0.4828, 0.7858, 0.9958], ["Mg", 0.2856, 0.9646, 0.6915], ["O", 0.7955, 0.1855, 0.9087], ["O", 0.1508, 0.2816, 0.4835], ["Mg", 0.2414, 0.4477, 0.6897], ["Mg", 0.3764, 0.9976, 0.8603], ["O", 0.4608, 0.9724, 0.7077], ["O", 0.1919, 0.8089, 0.7047], ["Mg", 0.6621, 0.2334, 0.9441], ["Mg", 0.2133, 0.3366, 0.5374], ["Mg", 0.4797, 0.2016, 0.4866], ["Mg", 0.7267, 0.6999, 0.5527], ["O", 0.3624, 0.1187, 0.8156], ["Mg", 0.8042, 0.7654, 0.9488], ["O", 0.9729, 0.2639, 0.7592], ["Mg", 0.3282, 0.0607, 0.5914], ["O", 0.9709, 0.3387, 0.6479], ["O", 0.8693, 0.8849, 0.4568], ["Mg", 0.5125, 0.4498, 0.5474], ["O", 0.0183, 0.1448, 0.5401], ["Mg", 0.5874, 0.2151, 0.5875], ["Mg", 0.4696, 0.5473, 0.7393], ["O", 0.8699, 0.6122, 0.5675], ["Mg", 0.2381, 0.2204, 0.8474], ["Mg", 0.7418, 0.5152, 0.8265], ["O", 0.6789, 0.2426, 0.6949], ["Mg", 0.084, 0.0339, 0.5826], ["Mg", 0.3984, 0.0572, 0.7599], ["O", 0.2919, 0.5467, 0.7328], ["O", 0.3564, 0.5798, 0.8208], ["Mg", 0.1117, 0.3293, 0.6138], ["O", 0.947, 0.0893, 0.7012], ["Mg", 0.3691, 0.9262, 0.5076], ["Mg", 0.6161, 0.3464, 0.7391], ["O", 0.1491, 0.5894, 0.982], ["Mg", 0.0829, 0.8708, 0.8471], ["Mg", 0.9393, 0.5066, 0.6596], ["Mg", 0.1959, 0.7718, 0.6451], ["Mg", 0.8167, 0.0108, 0.9135], ["O", 0.2342, 0.9785, 0.5457], ["Mg", 0.1961, 0.6392, 0.8359], ["O", 0.4389, 0.8308, 0.857], ["O", 0.9849, 0.7404, 0.9519], ["Mg", 0.1268, 0.1289, 0.9181], ["O", 0.4637, 0.3893, 0.7702], ["Mg", 0.005, 0.7232, 0.697], ["Mg", 0.8488, 0.3115, 0.7942], ["O", 0.8465, 0.3394, 0.5424], ["Mg", 0.5336, 0.8085, 0.7087], ["Mg", 0.4598, 0.723, 0.5906], ["O", 0.6532, 0.4087, 0.9425], ["O", 0.2516, 0.2243, 0.5864], ["O", 0.5078, 0.0519, 0.5905], ["Mg", 0.8362, 0.9463, 0.6067], ["O", 0.2266, 0.0487, 0.7397], ["O", 0.7477, 0.8497, 0.9008], ["O", 0.0395, 0.2478, 0.9522], ["O", 0.7327, 0.6101, 0.9577], ["Mg", 0.0019, 0.2548, 0.6983], ["O", 0.6098, 0.5966, 0.8562], ["Mg", 0.9976, 0.546, 0.5334], ["Mg", 0.1604, 0.1036, 0.5058], ["Mg", 0.7932, 0.7646, 0.8488], ["O", 0.4824, 0.22, 0.952], ["Mg", 0.9836, 0.6866, 0.7919], ["Mg", 0.439, 0.2153, 0.8916], ["O", 0.4603, 0.5551, 0.4815], ["O", 0.0315, 0.0105, 0.8019], ["O", 0.5744, 0.6112, 0.5579], ["Mg", 0.0569, 0.667, 0.901], ["O", 0.7425, 0.2596, 0.6118], ["O", 0.9934, 0.9993, 0.8954], ["Mg", 0.7657, 0.8145, 0.7671], ["O", 0.834, 0.2516, 0.4659], ["O", 0.1959, 0.9772, 0.6364], ["Mg", 0.9191, 0.997, 0.518], ["Mg", 0.5811, 0.5931, 0.9194], ["O", 0.7697, 0.5172, 0.6411], ["O", 0.2833, 0.1077, 0.8941], ["O", 0.5168, 0.0007, 0.4849], ["Mg", 0.7315, 0.2367, 0.5141], ["O", 0.0829, 0.4202, 0.5639], ["O", 0.7366, 0.4241, 0.774], ["O", 0.8687, 0.3942, 0.9718], ["O", 0.3379, 0.3462, 0.8727], ["O", 0.3315, 0.4625, 0.549], ["O", 0.1584, 0.0104, 0.9655], ["O", 0.0777, 0.5382, 0.7997], ["O", 0.616, 0.1606, 0.4434], ["Mg", 0.2755, 0.5909, 0.5051], ["Mg", 0.8773, 0.196, 0.5765], ["O", 0.5147, 0.7609, 0.9436], ["Mg", 0.7735, 0.5696, 0.7394], ["Mg", 0.9671, 0.1074, 0.8456], ["Mg", 0.0526, 0.4378, 0.7519], ["O", 0.965, 0.74, 0.8538], ["Mg", 0.813, 0.8969, 0.6958], ["O", 0.0617, 0.6452, 0.6403], ["Mg", 0.4623, 0.4703, 0.8574], ["Mg", 0.1075, 0.9088, 0.7585], ["O", 0.3953, 0.3411, 0.4528], ["O", 0.8077, 0.1488, 0.8163], ["O", 0.3816, 0.9211, 0.9818], ["Mg", 0.3563, 0.3623, 0.6034], ["Mg", 0.7278, 0.2542, 0.8593], ["O", 0.6601, 0.0698, 0.9715], ["Mg", 0.0282, 0.9944, 0.6611], ["O", 0.1892, 0.3218, 0.8012], ["O", 0.0469, 0.0163, 0.4734], ["Mg", 0.2995, 0.4468, 0.7852], ["O", 0.7523, 0.9858, 0.745], ["O", 0.9483, 0.556, 0.718], ["O", 0.6954, 0.7352, 0.4878], ["O", 0.9294, 0.8453, 0.6528], ["O", 0.4607, 0.7211, 0.7554], ["Mg", 0.6226, 0.0789, 0.711], ["O", 0.9975, 0.8805, 0.5664], ["O", 0.8519, 0.9329, 0.9715], ["O", 0.7087, 0.8541, 0.5816], ["O", 0.9473, 0.8184, 0.7447], ["Mg", 0.2768, 0.7129, 0.7514], ["Mg", 0.1938, 0.564, 0.5898], ["O", 0.9772, 0.4732, 0.4794], ["O", 0.3107, 0.7759, 0.4781], ["O", 0.1662, 0.6034, 0.4503], ["O", 0.2374, 0.4444, 0.6329], ["O", 0.4786, 0.8319, 0.5416], ["Mg", 0.4823, 0.2481, 0.8054], ["O", 0.56, 0.1388, 0.7666], ["Mg", 0.4937, 0.0377, 0.9501], ["Mg", 0.1553, 0.2023, 0.7598], ["Mg", 0.1709, 0.8101, 0.5528], ["O", 0.7154, 0.0005, 0.6579], ["O", 0.6036, 0.5028, 0.7033], ["O", 0.4102, 0.566, 0.9089], ["O", 0.6822, 0.8773, 0.8194], ["Mg", 0.5954, 0.8906, 0.874], ["Mg", 0.973, 0.3054, 0.5018], ["Mg", 0.9303, 0.3067, 0.9067], ["Mg", 0.6136, 0.9612, 0.5417], ["O", 0.7664, 0.0741, 0.5398], ["O", 0.283, 0.7258, 0.5975], ["Mg", 0.8087, 0.4431, 0.5874], ["Mg", 0.0269, 0.9119, 0.9462], ["O", 0.1627, 0.777, 0.7952], ["O", 0.0612, 0.2384, 0.8695], ["O", 0.8545, 0.385, 0.8519], ["Mg", 0.5293, 0.7003, 0.5056], ["Mg", 0.2747, 0.4585, 0.912], ["Mg", 0.5923, 0.9216, 0.6251], ["Mg", 0.4857, 0.7042, 0.8177], ["O", 0.1378, 0.6481, 0.5376], ["Mg", 0.8031, 0.1598, 0.6578], ["O", 0.5685, 0.2825, 0.5287], ["Mg", 0.6546, 0.3756, 0.6529], ["Mg", 0.6554, 0.6354, 0.6641], ["O", 0.1285, 0.5171, 0.8854], ["O", 0.5221, 0.3677, 0.6093], ["O", 0.3182, 0.1349, 0.4808], ["O", 0.1939, 0.7692, 0.8855], ["Mg", 0.6785, 0.0398, 0.796], ["Mg", 0.3627, 0.734, 0.9007], ["Mg", 0.0738, 0.4069, 0.8416], ["O", 0.7098, 0.7442, 0.7121], ["O", 0.5651, 0.3, 0.8557], ["Mg", 0.9546, 0.7329, 0.6016], ["O", 0.3173, 0.4052, 0.9772], ["O", 0.528, 0.045, 0.8919], ["O", 0.9424, 0.0829, 0.6177], ["Mg", 0.9047, 0.079, 0.7603], ["O", 0.1529, 0.3261, 0.7146], ["O", 0.5341, 0.7627, 0.6469], ["O", 0.8022, 0.6594, 0.7954]]}, "definitions": "The barrier for holes is the channel's valence edge less the insulator's, and that for electrons is the insulator's conduction edge less the channel's. By our own rule, the glass's valence edge passes over one filled level for every 20 anions, which in oxides usually puts it 0.2 to 0.7 eV under the highest, and with nitrogen can put it further. Its conduction edge passes over up to as many empty levels that are spread over fewer than ten atoms.", "run_times": ["r²SCAN and HSE06 on the channel's crystal in our DFT code (8 atoms): 227 s on 16 vCPUs (AMD EPYC).", "melt, quench and vibrations of the glass with PET-MAD, 6 runs (132 atoms): 2,167 to 2,276 s each on 4 vCPUs (AMD EPYC).", "r²SCAN relaxation of the glass in our DFT code, 6 runs (132 atoms): 111 to 925 s each on 16 vCPUs (AMD EPYC, Intel Xeon).", "levels of the glass in our DFT code, once with HSE06 and twice with dielectric-dependent PBE0, 6 runs (132 atoms): 323 to 548 s each on 16 vCPUs (AMD EPYC).", "melt and quench of the insulator on the channel with PET-MAD, 10 runs (260 atoms): 792 to 1,871 s each on 16 vCPUs (AMD EPYC, Intel Xeon).", "r²SCAN relaxation of the stack in our DFT code, 10 runs (260 atoms): 180 to 629 s each on 16 vCPUs (AMD EPYC, Intel Xeon)."]}